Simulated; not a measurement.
{"formula": "Zn4Si2O7(OH)2·H2O", "space_group": "Imm2", "property": "the elastic constants, and the bulk, shear and Young's moduli, in a hybrid", "method": {"name": "small strains in a hybrid, starting from the crystal as relaxed in B3LYP", "program": "dft", "run_in": "B3LYP", "as_run": ["The DFT code strained the relaxed crystal in B3LYP. Its stresses are corrected for a coarse k-mesh by runs of r²SCAN."], "in_general": "The crystal is strained slightly along each independent direction, in the hybrid that relaxed it and its own magnetic order. Each cell's atoms are relaxed on a coarse k-mesh, and r²SCAN's change of stress on a fine one corrects for that, except in a magnetic or correlated insulator, or where a strain nearly closes r²SCAN's gap. The moduli are Hill's means at 0 K. The DFT code relaxes the crystal and each strained cell's atoms, and gives the stresses. Our own scripts combine them and fit the constants."}, "notes": ["The DFT code strained the relaxed crystal in B3LYP. Its stresses are corrected for a coarse k-mesh by runs of r²SCAN."], "values": {"bulk_modulus_in_GPa": 83, "shear_modulus_in_GPa": 28, "Young's_modulus_in_GPa": 75}, "structure": {"cell": {"a": 8.519, "b": 10.798, "c": 5.175}, "sites": [["Zn", "8e", 0.2016, 0.1643, 0], ["H", "4c", 0.374, 0, 0.1677], ["H", "4c", 0.4118, 0, 0.6462], ["Si", "4d", 0, 0.1468, 0.5062], ["O", "2a", 0, 0, 0.5816], ["O", "2b", 0, 0.5, 0.0284], ["O", "4c", 0.2996, 0, 0.0273], ["O", "4d", 0, 0.1681, 0.1956], ["O", "8e", 0.1578, 0.2058, 0.6355]], "relaxed_in": "B3LYP", "starting_structure": "a measured one from the Crystallography Open Database"}, "notes_on_the_results": {"notes": ["Elastic constants in GPa (atoms relaxed under strains of about 1%, x along a and y in the plane of a and b): C₁₁ = 114, C₁₂ = 81.1, C₁₃ = 51.2, C₂₂ = 148, C₂₃ = 52.9, C₃₃ = 124, C₄₄ = 19.6, C₅₅ = 31.7, C₆₆ = 26.4.", "A polycrystal, by Hill's mean: bulk modulus 82.9 GPa, shear modulus 27.9 GPa, Young's modulus 75.2 GPa, Poisson's ratio 0.35.", "Held at the hybrid's lattice and not its own, and with its atoms relaxed, r²SCAN gives a bulk modulus of 77.0 GPa and a shear modulus of 26.6 GPa."]}, "run_times": {"this_calculation": ["r²SCAN relaxation in a fixed cell for the elastic constants, 7 runs (20 atoms, 96 k-points): from 46 s (6 steps) to 2.4 min (11 steps) on 16 vCPUs, summing to 9.3 min.", "B3LYP relaxation in a fixed cell for the elastic constants, 6 runs (20 atoms, 3×3×3 k-mesh): from 4.0 min (7 steps) to 7.7 min (6 steps) on 16 vCPUs, summing to 34 min.", "r²SCAN single point for the elastic constants, 12 runs (20 atoms): from 8 s (3×3×3 k-mesh) to 43 s (96 k-points) on 4 vCPUs, summing to 3.7 min.", "Together these used 12 vCPU-hours."]}}